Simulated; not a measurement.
{"material": "amorphous C₈₇Si₁₃ at 2.478 g/cm³", "family": "covalent amorphous films", "design": {"base": "C", "second": "Si", "second_percent": 13, "third": null, "third_percent": 0, "fourth": null, "fourth_percent": 0, "packing": 80}, "nominal_atomic_percent": {"C": 87.0, "Si": 13.0}, "method": "One cell of this glass, which learned potentials quenched from the melt and DFT then relaxed. One cell's values scatter about the glass's. Springs hindered gas molecules from forming while it was hot, and where there is Si they also hinder any O from bonding to C or H. The density is an input. So fast a quench leaves far more dangling bonds than a real film has, and the composition may really crystallise or unmix. VASP then calculated the cells in r²SCAN+rVV10 at one k-point, without spin. A cell counts as relaxed if no force is over 0.15 eV/Å. A learned potential proposes how the ions follow a strain or a field, and directions in which it slides are pinned. That can leave one cell's modulus a fifth too high. The moduli are Voigt's averages, an upper bound. Neighbours are counted within 0.4 Å of the sum of their covalent radii but not across four-membered rings, and their means are over the atoms other than hydrogen. The mean bond length averages each kind of bond's median, and leaves out bonds to hydrogen. The formation energy is from the elements' crystals and molecules, whose runs had their own cutoff and k-meshes, with no correction. The electrons' responses are plain r²SCAN's. The spectrum is of independent electrons on a finer mesh, with the empty bands raised by HSE06's shift. The index is at 633 nm, from ε∞ in a finite field, with that spectrum's dispersion. A defect's absorption can pull a cell's index below √ε∞.", "check_against_measurements": {"summary": "Against measurements on deposited films, at their measured densities, this method's mean error, and its root-mean-square error in a change, were: Young's modulus 15% high and 31% (9 cases, and 4 with no value); index 31% high and 76% (10 cases, and 7 with no value); dielectric constant κ 4% low and 23% (13 cases, and 1 with no value). Over amorphous materials of all sorts, they were 1% high and 2% for 50 bond lengths, and 1% high and 13% for 53 coordination numbers. The index did no better than predicting no change. No formation energy or thermal conductivity was compared.", "properties": {"Young's modulus": {"bar": "missed, with an error in a change of 31%, against a bar of 22% and 143% for predicting no change", "least_change_taken_as_resolved": "37%"}, "dielectric constant κ": {"bar": "missed, with an error in a change of 23%, against a bar of 15% and 40% for predicting no change", "least_change_taken_as_resolved": "27%"}, "mean bond length": {"bar": "missed, with an error in a change of 2.7% among films, against a bar of 2% and 22% for predicting no change", "least_change_taken_as_resolved": "4%"}, "mean coordination number": {"bar": "missed, with an error in a change of 13% (15% among films), against a bar of 10% and 69% for predicting no change", "least_change_taken_as_resolved": "17%"}}, "failed": {"refractive index": "an error in a change of 76%, against a bar of 3.5% and 18% for predicting no change"}}, "atoms_in_the_cell": {"C": 87, "Si": 13}, "density_g_per_cm3": 2.478, "youngs_modulus_gpa": 259.264, "mean_coordination": 3.24, "mean_bond_length_angstrom": 1.58, "formation_energy_ev_per_atom": 0.531, "pressure_gpa": 1.427, "bulk_modulus_gpa": 154.261, "shear_modulus_gpa": 106.266, "hse06_gap_between_levels_at_gamma_ev": 0.609, "failures": ["It gave no response to a field. Its gap in r²SCAN is under 0.25 eV, which is too narrow for a finite field."], "structure_from_the_learned_potential": {"cubic_cell_side_angstrom": 9.813, "positions_angstrom": {"C": [[4.843, 3.828, 6.533], [6.297, 1.381, 5.907], [7.093, 0.788, 3.815], [5.429, 9.314, 0.293], [5.486, 4.604, 1.414], [3.128, 9.52, 0.175], [2.236, 2.949, 7.858], [6.215, 1.864, 3.751], [4.971, 4.361, 4.06], [8.322, 6.021, 5.267], [4.219, 8.74, 0.692], [3.055, 9.139, 5.464], [3.356, 6.154, 0.747], [1.262, 5.521, 6.684], [8.315, 4.624, 4.767], [6.108, 7.077, 4.874], [5.4, 3.946, 2.8], [2.053, 8.892, 3.115], [4.057, 4.942, 0.772], [1.017, 0.688, 5.338], [6.779, 9.446, 8.206], [9.625, 1.771, 7.369], [8.363, 2.729, 9.261], [0.02, 7.545, 7.93], [2.084, 6.312, 7.494], [3.852, 4.917, 6.577], [7.93, 0.614, 2.716], [6.026, 2.679, 2.697], [7.871, 9.0, 7.404], [6.801, 6.028, 7.165], [1.195, 4.513, 9.63], [3.564, 3.825, 9.79], [8.992, 9.439, 2.944], [5.2, 3.493, 5.189], [4.346, 7.992, 7.34], [6.376, 5.915, 1.311], [6.546, 5.963, 9.517], [8.665, 1.607, 0.301], [6.956, 6.464, 5.825], [3.526, 0.547, 8.989], [5.696, 6.843, 2.384], [7.932, 9.242, 5.957], [5.18, 2.868, 7.507], [6.301, 3.446, 0.605], [8.894, 6.809, 4.095], [7.565, 5.045, 9.09], [1.295, 7.19, 8.399], [8.892, 4.816, 2.17], [4.578, 6.878, 8.004], [8.333, 3.836, 7.088], [4.989, 0.704, 9.236], [7.473, 3.8, 9.636], [0.901, 7.142, 1.675], [2.319, 3.737, 9.105], [7.804, 6.642, 3.114], [8.764, 4.114, 3.513], [6.774, 8.914, 9.553], [8.528, 3.648, 5.733], [7.794, 5.823, 2.007], [7.91, 5.15, 7.682], [8.762, 2.767, 7.893], [4.086, 8.353, 6.072], [4.731, 7.483, 5.026], [5.824, 2.286, 4.981], [5.935, 6.363, 8.317], [9.279, 2.586, 5.15], [7.128, 0.383, 5.277], [5.852, 1.656, 7.163], [8.055, 8.341, 9.733], [2.963, 8.657, 4.087], [2.111, 8.136, 1.796], [3.494, 5.966, 7.548], [0.549, 1.056, 8.359], [7.784, 1.47, 1.514], [6.72, 2.401, 1.547], [2.181, 0.271, 6.048], [0.608, 9.643, 0.61], [3.571, 7.527, 1.429], [0.032, 0.881, 9.656], [6.513, 6.983, 3.505], [4.05, 7.782, 3.818], [5.89, 0.655, 8.114], [0.105, 1.649, 5.96], [4.424, 7.313, 2.567], [9.458, 2.905, 3.769], [8.684, 8.288, 8.371], [1.881, 9.185, 0.721]], "Si": [[9.053, 8.591, 4.605], [4.913, 2.708, 9.318], [1.101, 2.567, 2.665], [9.302, 8.404, 1.355], [2.126, 3.998, 6.323], [1.59, 6.24, 0.18], [2.298, 1.106, 7.763], [1.932, 4.428, 3.989], [0.429, 5.945, 3.035], [9.408, 6.138, 6.802], [3.832, 5.636, 4.774], [0.875, 0.4, 3.451], [0.063, 3.754, 0.934]]}}, "structure_relaxed_by_dft": {"cubic_cell_side_angstrom": 9.813, "positions_angstrom": {"C": [[4.875, 3.869, 6.523], [6.254, 1.353, 5.902], [7.033, 0.732, 3.812], [5.424, 9.352, 0.296], [5.508, 4.598, 1.425], [3.128, 9.559, 0.201], [2.249, 2.978, 7.859], [6.136, 1.8, 3.738], [4.98, 4.367, 4.047], [8.368, 6.021, 5.264], [4.224, 8.771, 0.711], [3.044, 9.163, 5.47], [3.388, 6.172, 0.747], [1.343, 5.63, 6.583], [8.331, 4.622, 4.759], [6.146, 7.1, 4.887], [5.394, 3.926, 2.794], [2.049, 8.86, 3.126], [4.067, 4.951, 0.798], [0.864, 0.495, 5.31], [6.77, 9.446, 8.213], [9.524, 1.668, 7.325], [8.279, 2.651, 9.209], [0.05, 7.568, 7.93], [2.14, 6.381, 7.49], [3.895, 4.978, 6.54], [7.907, 0.59, 2.726], [5.966, 2.631, 2.686], [7.855, 8.98, 7.408], [6.838, 6.032, 7.167], [1.186, 4.537, 9.595], [3.552, 3.833, 0.023], [9.01, 9.463, 2.965], [5.204, 3.494, 5.175], [4.356, 8.008, 7.33], [6.403, 5.913, 1.323], [6.568, 5.951, 9.518], [8.6, 1.549, 0.269], [6.999, 6.469, 5.84], [3.498, 0.579, 8.998], [5.724, 6.855, 2.382], [7.904, 9.228, 5.973], [5.195, 2.906, 7.502], [6.299, 3.433, 0.619], [8.956, 6.854, 4.135], [7.566, 4.997, 9.081], [1.335, 7.231, 8.41], [8.926, 4.841, 2.195], [4.633, 6.907, 8.0], [8.292, 3.794, 7.062], [4.974, 0.716, 9.235], [7.452, 3.755, 9.62], [0.913, 7.149, 1.685], [2.337, 3.76, 9.119], [7.858, 6.705, 3.125], [8.774, 4.111, 3.505], [6.77, 8.943, 9.566], [8.494, 3.611, 5.714], [7.826, 5.842, 2.044], [7.934, 5.107, 7.67], [8.703, 2.699, 7.865], [4.152, 8.421, 6.078], [4.829, 7.619, 5.039], [5.757, 2.248, 4.968], [5.969, 6.378, 8.331], [9.227, 2.53, 5.125], [7.078, 0.344, 5.292], [5.853, 1.678, 7.17], [8.054, 8.361, 9.739], [2.94, 8.612, 4.113], [2.123, 8.139, 1.796], [3.523, 6.002, 7.557], [0.476, 1.004, 8.318], [7.746, 1.434, 1.508], [6.694, 2.373, 1.547], [2.129, 0.231, 6.033], [0.604, 9.646, 0.609], [3.588, 7.544, 1.435], [9.792, 0.853, 9.63], [6.544, 6.994, 3.513], [4.044, 7.721, 3.863], [5.887, 0.669, 8.114], [9.793, 1.541, 5.92], [4.448, 7.316, 2.578], [9.449, 2.881, 3.745], [8.684, 8.279, 8.384], [1.879, 9.203, 0.729]], "Si": [[9.171, 8.668, 4.695], [4.883, 2.744, 9.301], [1.138, 2.571, 2.656], [9.299, 8.406, 1.384], [2.147, 4.045, 6.364], [1.617, 6.255, 0.183], [2.257, 1.139, 7.758], [1.903, 4.395, 4.016], [0.48, 5.975, 3.077], [9.473, 6.148, 6.805], [3.761, 5.591, 4.701], [0.888, 0.429, 3.384], [0.157, 3.828, 0.994]]}}, "run_times": ["melt and quenches on learned NEPs in LAMMPS, and an anneal on PET-MAD-S 1.6, 6 runs (100 atoms): 3,496 to 5,379 s each on 4 vCPUs (AMD EPYC, Intel Xeon).", "r²SCAN+rVV10 relaxation in VASP, 4 runs (100 atoms): 288 to 594 s each on 16 vCPUs (AMD EPYC, Intel Xeon).", "r²SCAN response to a field in VASP (100 atoms): 2,285 s on 16 vCPUs (AMD EPYC).", "r²SCAN+rVV10 force constants in VASP (100 atoms): 650 s on 16 vCPUs (AMD EPYC).", "r²SCAN+rVV10 elastic constants in VASP, 4 runs (100 atoms): 870 to 1,468 s each on 16 vCPUs (AMD EPYC).", "HSE06 levels in VASP, 3 runs (100 atoms): 72 to 347 s each on 16 vCPUs (AMD EPYC).", "r²SCAN optical spectrum in VASP, 3 runs (100 atoms): 341 to 498 s each on 16 vCPUs (AMD EPYC).", "r²SCAN response to a field in VASP, with no result, 2 runs: 39 to 3,979 s each on 16 vCPUs (AMD EPYC)."]}